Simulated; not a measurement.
{"formula": "CaSn5Cl12", "space_group": "C2/m", "property": "Mössbauer parameters", "of": {"nucleus": "119Sn"}, "method": {"name": "r²SCAN+rVV10", "program": "dft", "known_error": "In our tests its isomer shifts missed 27 measured ones by 0.12 mm/s on average, and its splittings were typically a quarter off, and too large for tin(II)."}, "notes": ["The parameters are for atoms at rest. Velocities are for the γ ray of 23.87 keV. The splitting has the sign of eQVzz, for the excited level's tabulated quadrupole moment Q of −132 mb (Stone, IAEA, INDC(NDS)-0833, 2021). A site's number counts its element's sites in the structure's order.", "The isomer shift is against CaSnO₃ or SnO₂, from the density at the nucleus by a straight line that is fitted to the measured shifts of 27 sites. How well it ranks similar crystals hasn't been tested.", "Spin–orbit coupling is left out, which can move the gradients at and beside Sn. In our tests it moved some heavy elements' by next to nothing, and Bi's in Bi₂Se₃ by over half.", "The remaining notes are on the crystal's structure and ground state.", "The gap of a halide in r²SCAN+rVV10 is typically 25 to 35% too narrow, by our tests."], "structure": {"cell": {"a": 7.344, "b": 12.721, "c": 11.434, "beta": 102.37}, "sites": [["Ca", "2a", 0, 0, 0], ["Sn", "2d", 0, 0.5, 0.5], ["Sn", "4g", 0, 0.3333, 0], ["Sn", "4h", 0, 0.1672, 0.5], ["Cl", "4i", 0.122, 0, 0.3698], ["Cl", "4i", 0.2801, 0, 0.8746], ["Cl", "8j", 0.2029, 0.1608, 0.1257], ["Cl", "8j", 0.1229, 0.334, 0.3667]], "relaxed_in": "r²SCAN+rVV10", "starting_structure": "a calculated one from the Alexandria database"}, "values": {"sites": {"Sn1": {"isomer_shift_mm_per_s": 4.42, "quadrupole_splitting_mm_per_s": -0.33, "Vzz_1e21_V_per_m2": 3.95, "asymmetry": 0.06, "Vzz_axis": "at 58° to its shortest bond (to Cl)"}, "Sn2": {"isomer_shift_mm_per_s": 4.39, "quadrupole_splitting_mm_per_s": -0.39, "Vzz_1e21_V_per_m2": 4.76, "asymmetry": 0.0, "Vzz_axis": "at 61° to its shortest bond (to Cl)"}, "Sn3": {"isomer_shift_mm_per_s": 4.42, "quadrupole_splitting_mm_per_s": -0.33, "Vzz_1e21_V_per_m2": 3.96, "asymmetry": 0.03, "Vzz_axis": "at 59° to its shortest bond (to Cl)"}}, "mean_isomer_shift_mm_per_s": 4.41}, "ground_state": {"method": "r²SCAN+rVV10", "program": "dft", "energy_above_hull_meV_per_atom": 84, "magnetic_order": "none"}, "notes_on_the_results": {"notes": ["By Löwdin's projections, Sn1's valence shell holds 1.98 s and 1.27 p electrons, of which the p orbital along the axis of Vzz holds 0.39 electrons, and the two across it 0.44 each on average; Sn2's valence shell holds 1.97 s and 1.27 p electrons, of which the p orbital along the axis of Vzz holds 0.38 electrons, and the two across it 0.45 each on average; Sn3's valence shell holds 1.98 s and 1.27 p electrons, of which the p orbital along the axis of Vzz holds 0.39 electrons, and the two across it 0.44 each on average. These counts move charge from anions to cations, so they compare only between sites with like neighbours, and to about 0.03 electron. In our tests an imbalance of under 0.2 electron followed the gradient poorly. In a few test crystals an s electron was worth about +3.6 mm/s of shift, and a p electron −0.4."]}, "run_times": {"this_property": ["r²SCAN+rVV10 single point with electric field gradients (18 atoms, 75 k-points): 17 s on 16 vCPUs (Intel Xeon).", "r²SCAN+rVV10 single point (18 atoms, 75 k-points): 8 s on 16 vCPUs (AMD EPYC).", "Together these used 6.7 vCPU-minutes."]}}